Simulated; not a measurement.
{"formula": "Au4GaSn2Sb", "space_group": "P2/m", "property": "band gap", "method": {"name": "HSE06, without phonons or spin–orbit coupling, but for the values that name the coupling", "program": "dft", "known_error": "In our tests HSE06 closed several narrow gaps, of up to 0.3 eV, and an optical one of 0.75 eV. A zero can also be false where the real crystal has a lower symmetry."}, "values": {"band_gap_eV": 0.0, "band_gap_with_spin_orbit_eV": 0.0}, "structure": {"cell": {"a": 6.731, "b": 4.148, "c": 6.843, "beta": 112.36}, "sites": [["Au", "2m", 0.241, 0, 0.7559], ["Au", "2n", 0.2303, 0.5, 0.232], ["Ga", "1a", 0, 0, 0], ["Sn", "1f", 0, 0.5, 0.5], ["Sn", "1g", 0.5, 0, 0.5], ["Sb", "1e", 0.5, 0.5, 0]], "relaxed_in": "r²SCAN", "starting_structure": "a calculated one from the Alexandria database"}, "ground_state": {"method": "r²SCAN", "program": "dft", "energy_above_hull_meV_per_atom": 66, "band_gap_eV": 0.0, "band_gap_with_spin_orbit_eV": 0.0, "magnetic_order": "none"}, "notes_on_the_results": {"notes": ["When HSE06 is made self-consistent with spin–orbit coupling, there is still no gap."]}, "run_times": {"this_property": ["HSE06 single point with band energies (8 atoms, 96 k-points, bands at 8 k-points): 29 s on 16 vCPUs (AMD EPYC).", "r²SCAN+SOC single point with band energies (8 atoms, 150 k-points, with a search for the band edges over many further k-points): 24 s on 16 vCPUs (AMD EPYC).", "HSE06+SOC single point with band energies (8 atoms, 96 k-points, bands at 2 k-points): 2.0 min on 32 vCPUs (AMD EPYC).", "Together these used 80 vCPU-minutes."]}}